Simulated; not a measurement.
{"series": "The Al vacancy on Al4Ca (space group I4/mmm)", "what_changes": "the face", "about": "These values are gathered from the members' own records, and the series may have further members that aren't given here. A pair of members is compared in the methods that have both. The methods disagree on it if two put it in opposite orders, each by more than any stated margin, and it's otherwise too close to tell if one is within that margin. Signs are counted likewise. A percentage is null where the mean size is within the margin. Agreement between methods doesn't show that they're right.", "quantities": [{"quantity": "its migration barrier in the easiest direction, in eV", "methods_and_checks": ["Plane-wave DFT, on the structures of each member's meta-GGA, which began from a learned potential's search. PBEsol and RPBE are single points. A migration barrier is the highest saddle of the lowest route found on which the defect advances without end, over the lowest form that has the same atoms, which needn't lie on that route. The faces are bare and relaxed, and are ideal cuts unless a note says otherwise. A plane's energy here is the mean of an ideal cut's two sides, so a single face of another plane can be lower. This method missed its lab check. The main method differed from 11 measured barriers of a metal's own adatom, on faces of Al, Cu, Ir, Rh and W, by 22% on average (9 too high), and gave no value for 1 more. Our limit for passing is 20%. Vacancies, formation energies and compounds' faces are unchecked."], "members": [{"member": "(001)"}, {"member": "(101)", "note": "Its cell has 70 sites. A negative barrier is a single point's, at r²SCAN's saddle, and means only that this hop has almost no barrier in that method. The rates and the defect's own diffusion count it as zero, and the other values don't. In r²SCAN the Al adatom on (101) forms for under 0.15 eV, so in equilibrium this face wouldn't stay as it was cut. In r²SCAN the Ca adatom on (101) forms for under 0.15 eV, so in equilibrium this face wouldn't stay as it was cut.", "r²SCAN": 0.03, "PBEsol": -0.02, "RPBE": 0.03}, {"member": "(112)", "note": "Its cell has 80 sites.", "r²SCAN": 1.01, "PBEsol": 0.73, "RPBE": 0.84}]}, {"quantity": "its activation energy in the easiest direction, with its effective formation from the bulk at the exact composition, in eV", "methods_and_checks": ["Plane-wave DFT, on the structures of each member's meta-GGA, which began from a learned potential's search. PBEsol and RPBE are single points. A migration barrier is the highest saddle of the lowest route found on which the defect advances without end, over the lowest form that has the same atoms, which needn't lie on that route. The faces are bare and relaxed, and are ideal cuts unless a note says otherwise. A plane's energy here is the mean of an ideal cut's two sides, so a single face of another plane can be lower. This method missed its lab check. The main method differed from 11 measured barriers of a metal's own adatom, on faces of Al, Cu, Ir, Rh and W, by 22% on average (9 too high), and gave no value for 1 more. Our limit for passing is 20%. Vacancies, formation energies and compounds' faces are unchecked."], "members": [{"member": "(001)"}, {"member": "(101)", "note": "Its cell has 70 sites. A negative barrier is a single point's, at r²SCAN's saddle, and means only that this hop has almost no barrier in that method. The rates and the defect's own diffusion count it as zero, and the other values don't. In r²SCAN the Al adatom on (101) forms for under 0.15 eV, so in equilibrium this face wouldn't stay as it was cut. In r²SCAN the Ca adatom on (101) forms for under 0.15 eV, so in equilibrium this face wouldn't stay as it was cut.", "r²SCAN": 0.47, "PBEsol": 0.23, "RPBE": 0.45}, {"member": "(112)", "note": "Its cell has 80 sites.", "r²SCAN": 1.88, "PBEsol": 1.52, "RPBE": 1.64}]}]}